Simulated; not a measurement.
{"formula": "Rh4PdPt5", "space_group": "P4/mmm", "property": "magnetic ordering temperature, exchange couplings and magnons", "method": {"name": "r²SCAN linear response, with a classical Monte Carlo", "program": "The DFT code and UppASD 6.0.2"}, "notes": ["The spins are turned slightly, with all the electrons free to relax, and the energy is mapped on E = −Σ J e·e over pairs of unit vectors, so a positive J favours parallel spins.", "The Curie–Weiss temperature is much rougher than an ordering temperature, and can have the wrong sign where couplings compete.", "A coupling's neighbours are the number of such pairs that an atom of its first site has, on average.", "An element's sites are numbered as they come in the structure.", "The values leave out spin–orbit coupling.", "The remaining notes are on the crystal's structure and ground state.", "The magnetic orders were compared without spin–orbit coupling, which is strong on Rh, and can change which is lowest.", "r²SCAN can give a metal moments that are too large, or that the real one lacks, and can choose the wrong order."], "caution": "Some of these results are doubtful; see the notes after them.", "structure": {"cell": {"a": 2.742, "c": 19.541}, "sites": [["Rh", "2g", 0, 0, 0.2018], ["Rh", "2g", 0, 0, 0.3999], ["Pd", "1a", 0, 0, 0], ["Pt", "1d", 0.5, 0.5, 0.5], ["Pt", "2h", 0.5, 0.5, 0.1036], ["Pt", "2h", 0.5, 0.5, 0.3009]], "relaxed_in": "r²SCAN", "starting_structure": "a calculated one from the Alexandria database"}, "values": {"curie_temperature_K": 281, "mean_field_temperature_K": 384, "curie_weiss_temperature_K": 270, "model_keeps_the_order": true, "magnon_bandwidth_meV": null, "mean_spins_with_what_they_induce_μB": {"Rh1": 0.91, "Rh2": 0.81, "Pd": 0.27, "Pt1": 0.43, "Pt2": 0.34}, "chief_couplings": [{"pair": "Rh1–Pt2", "distance_Å": 2.73, "neighbours": 4, "spins": "parallel", "J_meV": 11.3}, {"pair": "Rh1–Rh1", "distance_Å": 2.74, "neighbours": 4, "spins": "parallel", "J_meV": 13.8}, {"pair": "Rh2–Rh2", "distance_Å": 2.74, "neighbours": 4, "spins": "parallel", "J_meV": 10.9}, {"pair": "Pd–Pd", "distance_Å": 2.74, "neighbours": 4, "spins": "parallel", "J_meV": 5.0}, {"pair": "Pt1–Pt1", "distance_Å": 2.74, "neighbours": 4, "spins": "parallel", "J_meV": 8.5}, {"pair": "Pt2–Pt2", "distance_Å": 2.74, "neighbours": 4, "spins": "parallel", "J_meV": 5.3}, {"pair": "Rh2–Pt1", "distance_Å": 2.75, "neighbours": 4, "spins": "parallel", "J_meV": 9.3}, {"pair": "Pd–Pt2", "distance_Å": 2.8, "neighbours": 8, "spins": "parallel", "J_meV": 4.2}, {"pair": "Rh1–Rh2", "distance_Å": 4.74, "neighbours": 4, "spins": "opposed", "J_meV": 4.8}, {"pair": "Rh1–Rh2", "distance_Å": 5.48, "neighbours": 4, "spins": "opposed", "J_meV": -5.4}]}, "ground_state": {"method": "r²SCAN", "program": "dft", "energy_above_hull_meV_per_atom": 3, "magnetic_order": "ferrimagnetic", "kind_of_order_is_decided_in_this_method": false}, "notes_on_the_results": {"notes": ["In this calculation it is a metal.", "All of one atom's couplings add up to: Rh1 +105, Rh2 +80.1, Pd +74.1, Pt1 +132, Pt2 +95.9 meV. In such a sum each counts as positive where it favours this order. The model fades them out between 12 and 24 Å, and each sum is of the faded ones, though the chief couplings are given whole. In the model, parallel spins lie 5.9 meV per spin above this order, with the structure held.", "This order isn't quite stable in the model, but cooling it in UppASD finds nothing that is lower by a thousandth of its energy. But the DFT code, with all the couplings that its k-mesh gives and none faded out, warned that the order is unstable. So it is doubtful that the order holds, though the model keeps it.", "In one direction its order has next to no stiffness, since its layers or chains are hardly coupled or since couplings cancel, and a lone layer or chain of such spins never quite orders. So the Monte Carlo's figure is only an estimate: the temperature at which the order spreads across the finite sample that was simulated, or across one of its layers. Whether and where the real crystal orders would depend on its anisotropy and on quantum fluctuations, which are left out. Couplings that oppose this order cancel 42% of those that favour it. The Monte Carlo's figure is sensitive to errors in that share. In a ferrimagnet the Curie–Weiss temperature describes only the susceptibility far above the transition, and says little about the transition itself.", "Since this order isn't stable in the model, it has no magnons.", "The response is on a k-mesh of 648 points, with a smearing of 0.1 eV.", "Moments this small change their size as they turn, which the model leaves out, so the temperatures may be wrong by a factor of two or more.", "A metal's distant couplings converge slowly. In our test on 142 metals of up to 16 atoms, by the force theorem, a k-mesh 1.5 times as fine, with the couplings faded out by 36 Å, changed the mean-field temperature by a median 1%. It changed those stiffnesses and magnon speeds that we would give as values by a median 3%, and one in ten by over 14%, and it reversed the order's stability against small turns in 9 of the metals.", "The remaining notes are on the crystal's structure and ground state.", "The magnetic order is undecided, since the lowest states are too close to rank with confidence."]}, "run_times": {"this_property": ["r²SCAN single point (10 atoms, 98 k-points, spin-polarised, light settings): 15 s on 4 vCPUs (AMD EPYC).", "r²SCAN single point with exchange couplings (10 atoms, 648 k-points, spin-polarised): 15 min on 16 vCPUs (Intel Xeon).", "UppASD, classical Heisenberg Monte Carlo temperature scan with the model's ground state (8 spins and 12,724 couplings per cell, supercells of some thousands of spins): 32 min on 4 vCPUs (Intel Xeon).", "Together these used 6.3 vCPU-hours."]}}